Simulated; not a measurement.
{"formula": "Na6InCl8", "space_group": "Fm-3m", "property": "magnetic ground state among collinear orders", "method": {"name": "r²SCAN", "program": "dft", "known_error": "On insulators without a U in our tests, it told rightly whether a magnet has a net moment or is an antiferromagnet in 124 of 135, missed measured ordered moments by 0.4 μB on average, and gave an order to 9 of 22 that really have none. Its competing phases and elements may have used any of our builds. Put on one zero, their energies agreed within 0.13 meV per atom in nine of ten, but about one magnetic run in fifty ended in another state."}, "notes": ["The moments are spins alone, and a site's is that within a sphere whose radius is about 0.4 of its atom's shortest bond.", "A label such as Cl2 counts that element's sites, in the structure's order."], "caution": "Some of these results are doubtful; see the notes after them.", "structure": {"cell": {"a": 11.277}, "sites": [["Na", "24d", 0, 0.25, 0.25], ["In", "4a", 0, 0, 0], ["Cl", "8c", 0.25, 0.25, 0.25], ["Cl", "24e", 0.2447, 0, 0]], "relaxed_in": "r²SCAN", "starting_structure": "a calculated one from the Alexandria database"}, "values": {"magnetic_order": "antiferromagnetic", "kind_of_order_is_decided_in_this_method": true, "net_moment_μB_per_formula_unit": 0.0, "site_moments_μB": {"In": [0.32, -0.32], "Cl2": [0.07, -0.07]}, "list_of_orders": [{"order": "the ground state's order (spins opposed in 2/3 of the In–In pairs at 7.97 Å)", "energy_meV_per_magnetic_atom": -16.8}, {"order": "spins opposed in half of the In–In pairs at 7.97 Å", "energy_meV_per_magnetic_atom": -12.9}, {"order": "parallel spins", "energy_meV_per_magnetic_atom": 0}, {"order": "no moments", "energy_meV_per_magnetic_atom": 69}]}, "ground_state": {"method": "r²SCAN", "program": "dft", "energy_above_hull_meV_per_atom": 54}, "notes_on_the_results": {"notes": ["By their coarse meshes of k-points, the list's energies can be several meV off.", "Spins are opposed in 2/3 of the In–In pairs at 7.97 Å and in none at 11.28 Å. The spins form alternating (100) layers, 5.6 Å apart. With its spins parallel, the net moment is 0.99 μB per formula unit, which counts the spin outside the spheres too.", "This is the lowest state found from four collinear starts. The list's distances and energies, per In, are from rougher runs with fewer k-points, on the structure relaxed from parallel spins. With the full k-points, and relaxed only where that promised a gain, this state lies 17.3 meV per In below parallel spins. Relaxing this order promised next to no gain, so its structure is the one to which the parallel start relaxed. In the list, the states at 0 and +69 are metals.", "In r²SCAN, a gap as narrow as this crystal's is often half the real one, or less."]}}